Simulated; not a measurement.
{"formula": "C6H15NO4", "space_group": "P-3", "property": "spin–orbit splittings at the band edges", "method": {"name": "r²SCAN with spin–orbit coupling", "program": "dft", "known_error": "In our tests on 11 semiconductors with no atom heavier than tellurium, r²SCAN's split-off energies were typically 5% under the measured ones (in Carrier and Wei, arXiv:cond-mat/0403409), while its gaps are usually too narrow, and its spin splittings have had only one test against measurement (Sakano et al., arXiv:1205.3005)."}, "notes": ["The bands, and so the gap, were made self-consistent with spin–orbit coupling, with no atom moved.", "The crystal has an inversion, which with time reversal keeps every level twofold, so no band's spins are split.", "The remaining notes are on the crystal's structure and ground state.", "In a crystal of molecules, the gap in r²SCAN+rVV10 was typically 35 to 45% narrower than by G₀W₀ in our tests."], "values": {"r²SCAN_gap_without_the_coupling_eV": 6.04, "r²SCAN_gap_with_the_coupling_eV": 6.03, "valence_top_at": "A", "conduction_bottom_at": "Γ", "valence_spin_splitting_meV": 0, "valence_spin_splitting_coefficient_α_eV_Å": 0, "conduction_spin_splitting_meV": 0, "conduction_spin_splitting_coefficient_α_eV_Å": 0}, "structure": {"cell": {"a": 8.126, "c": 6.532}, "sites": [["C", "6g", 0.0556, 0.3281, 0.2328], ["C", "6g", 0.1352, 0.5396, 0.2698], ["H", "6g", 0.0464, 0.5864, 0.1934], ["H", "6g", 0.0797, 0.3018, 0.0738], ["H", "6g", 0.1217, 0.2709, 0.3338], ["H", "6g", 0.1397, 0.5695, 0.4331], ["H", "6g", 0.2049, 0.732, 0.825], ["O", "2d", "1/3", "2/3", 0.9775], ["O", "6g", 0.1412, 0.7677, 0.7199], ["N", "2d", "1/3", "2/3", 0.1906]], "relaxed_in": "r²SCAN+rVV10", "starting_structure": "a measured one from the Crystallography Open Database"}, "ground_state": {"method": "r²SCAN+rVV10", "program": "dft", "energy_above_hull_meV_per_atom": 236, "magnetic_order": "none"}, "notes_on_the_results": {"notes": ["Without the coupling, neither edge is a threefold level that lies clear of the other bands, so no split-off energy is given.", "The remaining notes are on the crystal's structure and ground state.", "Its volume ends 6% smaller than in the measured structure from which it began. The calculation leaves out thermal and zero-point expansion.", "Another structure of this formula, a measured one (COD 7205614) in space group C2, made of separate C₆H₁₃O₂N and H₂O₂ groups, lies 43 meV per atom below the crystal."]}, "run_times": {"this_property": ["r²SCAN single point, 2 runs (52 atoms): 8 s (36 k-points) and 15 s (150 k-points) on 16 vCPUs (Intel Xeon).", "r²SCAN single point with band energies, 2 runs (52 atoms, 36 k-points): 12 s (bands at 26 k-points) and 13 s (bands at 59 k-points) on 16 vCPUs (Intel Xeon).", "r²SCAN+SOC single point with band energies (52 atoms, 36 k-points, with a search for the band edges over many further k-points): 24 s on 16 vCPUs (Intel Xeon).", "Together these used 19 vCPU-minutes."]}}